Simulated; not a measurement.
{"material": "amorphous La₀.₈Sn₀.₂O₁.₆ on GaN", "family": "amorphous insulators on GaN and silicon carbide", "design": {"channel": "GaN", "host": "La", "guest": "Sn", "share": 0.2, "nitrogen": 0}, "what": "one cell of amorphous La₀.₈Sn₀.₂O₁.₆", "formula": "La28Sn7O56", "method": "Quenched from the melt with the learned potential PET-MAD, which also gave the vibrations, and relaxed with its cell in r²SCAN (our DFT code). The gap with vibrations is from one snapshot, so its difference from the gap at rest is noisy. A gap is at Γ. It passes over one filled level for every 20 anions, and up to as many empty ones that are spread over fewer than ten atoms. The optical permittivity is from r²SCAN in VASP.", "check_against_measurements": {"summary": "Barriers for holes were compared with 18 photoemission values from three groups, mostly of simple oxides on GaN. A change of insulator within one group's values was 0.63 eV off, against 1.03 eV for predicting no change, but among the metal oxides alone it was hardly better than predicting no change. Barriers for electrons failed the same check (1.6 eV off, no better than no change), and oxynitrides, the interface's own dipole and the other properties are unchecked.", "properties": {"barrier for holes": {"bar": "missed, with an error in a change of 0.63 eV, where 0.5 was allowed and predicting no change gives 1.03", "least_change_taken_as_resolved": "0.65 eV"}}, "failed": {"barrier for electrons": "an error in a change of 1.63 eV, against a bar of 0.50 and 1.60 for predicting no change"}}, "known_limit": "Against 12 measured cases on GaN and SiC, ten of this method's conduction edges were within about 0.8 eV, as often high as low. MgO's was about 3 eV too low, and that of an oxide of Al and Ti 1.5 eV too high. So a change in the barrier for electrons between insulators was no better than predicting none.", "caveats": ["By our own rule, a cell is partly crystallised if its cations' strongest Bragg peak is over half a perfect crystal's. Glassy ones have 0.15 to 0.4 of it, and some lie between.", "The hybrid's gaps of these glasses can miss those of real films by about 2 eV either way. Silica's is 9.9 eV against a measured 8.9 (Afanas'ev and Stesmans, 2000), and MgO's barriers on GaN are 2.3 eV for holes and 0.1 for electrons, against a measured 1.2 and 2.8 (Supardan and colleagues, 2019)."], "quench_ps": 13.8, "partly_crystallised": true, "density_g_cm3": 6.321, "optical_permittivity_zz": 4.269, "gap_ev": {"r2scan": 3.26, "hse06": 4.224, "dielectric_dependent_pbe0": 4.822, "dielectric_dependent_pbe0_with_vibrations": 4.892}, "cations": {"La": {"anions_around": 6.857, "median_bond_angstrom": 2.472}, "Sn": {"anions_around": 5.429, "median_bond_angstrom": 2.06}}, "largest_force_left_ev_angstrom": 0.046, "structure_from_learned_potential": {"lattice_angstrom": [[11.374, 0.0, 0.0], [0.0, 11.374, 0.0], [0.0, 0.0, 11.374]], "sites_fractional": [["O", 0.794, 0.93, 0.409], ["La", 0.2732, 0.3374, 0.4719], ["O", 0.9652, 0.6029, 0.6067], ["O", 0.8749, 0.7264, 0.198], ["La", 0.8993, 0.7499, 0.4389], ["Sn", 0.3399, 0.0934, 0.9191], ["O", 0.0129, 0.1083, 0.5854], ["O", 0.6923, 0.9006, 0.0859], ["La", 0.7504, 0.5553, 0.2107], ["O", 0.2948, 0.4317, 0.2533], ["La", 0.8008, 0.0317, 0.6044], ["La", 0.7077, 0.3282, 0.7898], ["O", 0.3979, 0.9806, 0.793], ["O", 0.6251, 0.9078, 0.675], ["Sn", 0.555, 0.6146, 0.9386], ["La", 0.9756, 0.1994, 0.3932], ["O", 0.3404, 0.3536, 0.0123], ["La", 0.1169, 0.8576, 0.1963], ["O", 0.3884, 0.59, 0.877], ["O", 0.047, 0.3639, 0.4895], ["O", 0.8176, 0.2801, 0.5208], ["O", 0.515, 0.7943, 0.9326], ["La", 0.4986, 0.1113, 0.6597], ["O", 0.0595, 0.0208, 0.832], ["O", 0.9785, 0.8816, 0.0317], ["La", 0.3792, 0.0558, 0.3539], ["La", 0.1187, 0.9329, 0.5965], ["O", 0.2252, 0.3568, 0.6926], ["O", 0.6195, 0.0876, 0.4911], ["Sn", 0.8948, 0.4415, 0.5613], ["O", 0.7168, 0.2095, 0.0149], ["La", 0.0728, 0.2253, 0.7435], ["La", 0.6286, 0.9844, 0.8962], ["O", 0.837, 0.4274, 0.0848], ["La", 0.1657, 0.5653, 0.6602], ["O", 0.5235, 0.1757, 0.2637], ["O", 0.8978, 0.0811, 0.1321], ["La", 0.7093, 0.0258, 0.2425], ["O", 0.5972, 0.6436, 0.7629], ["O", 0.1939, 0.5519, 0.4571], ["O", 0.7144, 0.7023, 0.5236], ["O", 0.7502, 0.4882, 0.6532], ["Sn", 0.8208, 0.7872, 0.0304], ["La", 0.7895, 0.7127, 0.7248], ["O", 0.8713, 0.5235, 0.3871], ["O", 0.5937, 0.4209, 0.2285], ["O", 0.9255, 0.8586, 0.6216], ["O", 0.7017, 0.6487, 0.0311], ["O", 0.3587, 0.1637, 0.5301], ["La", 0.6308, 0.2765, 0.4102], ["O", 0.1507, 0.0579, 0.1028], ["La", 0.9745, 0.4789, 0.9353], ["La", 0.19, 0.2669, 0.1344], ["O", 0.9939, 0.2364, 0.9684], ["O", 0.5412, 0.9236, 0.291], ["O", 0.202, 0.1961, 0.3369], ["O", 0.4835, 0.2007, 0.8629], ["O", 0.4879, 0.6547, 0.3708], ["O", 0.3028, 0.886, 0.2664], ["La", 0.2927, 0.7282, 0.4203], ["La", 0.4139, 0.7786, 0.7453], ["O", 0.1753, 0.6669, 0.2367], ["O", 0.4578, 0.0368, 0.0428], ["La", 0.4525, 0.8411, 0.1253], ["La", 0.0724, 0.5055, 0.2968], ["La", 0.588, 0.8542, 0.4754], ["La", 0.5623, 0.5447, 0.5732], ["O", 0.7815, 0.227, 0.2778], ["La", 0.262, 0.5791, 0.0479], ["O", 0.4676, 0.4145, 0.4318], ["O", 0.7077, 0.1313, 0.7505], ["O", 0.3767, 0.6213, 0.6139], ["La", 0.3944, 0.3882, 0.8165], ["O", 0.9421, 0.3742, 0.7412], ["O", 0.9158, 0.6732, 0.9183], ["Sn", 0.4503, 0.5094, 0.277], ["O", 0.2284, 0.7897, 0.0218], ["O", 0.3852, 0.8902, 0.5205], ["O", 0.1957, 0.7766, 0.699], ["O", 0.4629, 0.6122, 0.1225], ["O", 0.7862, 0.8637, 0.8695], ["La", 0.0902, 0.7892, 0.8778], ["O", 0.5842, 0.4369, 0.9264], ["La", 0.5335, 0.2731, 0.0761], ["O", 0.5436, 0.3432, 0.6663], ["O", 0.1362, 0.5824, 0.8676], ["Sn", 0.0114, 0.056, 0.9982], ["O", 0.094, 0.8414, 0.4221], ["O", 0.1032, 0.4622, 0.0877], ["Sn", 0.8601, 0.2558, 0.1163], ["O", 0.0044, 0.3016, 0.2236]]}, "structure_after_r2scan": {"lattice_angstrom": [[11.212, -0.1, 0.024], [-0.1, 11.791, 0.035], [0.024, 0.035, 11.161]], "sites_fractional": [["O", 0.8054, 0.934, 0.4167], ["La", 0.28, 0.3383, 0.4828], ["O", 0.9637, 0.6122, 0.6175], ["O", 0.8715, 0.7245, 0.2069], ["La", 0.9044, 0.7611, 0.4448], ["Sn", 0.3483, 0.0783, 0.9413], ["O", 0.0087, 0.1036, 0.5754], ["O", 0.6928, 0.9014, 0.0994], ["La", 0.7742, 0.5385, 0.215], ["O", 0.2856, 0.4137, 0.267], ["La", 0.8199, 0.0173, 0.6192], ["La", 0.7156, 0.3192, 0.7561], ["O", 0.3111, 0.0055, 0.7844], ["O", 0.5701, 0.935, 0.7145], ["Sn", 0.5524, 0.5838, 0.9527], ["La", 0.9738, 0.2172, 0.4007], ["O", 0.3519, 0.2385, 0.0132], ["La", 0.1158, 0.8602, 0.1875], ["O", 0.364, 0.5224, 0.7308], ["O", 0.055, 0.3805, 0.5072], ["O", 0.8123, 0.3031, 0.5403], ["O", 0.4301, 0.7075, 0.9625], ["La", 0.4615, 0.1047, 0.6475], ["O", 0.0415, 0.0296, 0.8277], ["O", 0.961, 0.9008, 0.0379], ["La", 0.372, 0.0642, 0.3261], ["La", 0.1469, 0.9476, 0.5945], ["O", 0.2438, 0.2694, 0.6957], ["O", 0.6367, 0.0893, 0.5159], ["Sn", 0.8955, 0.4582, 0.567], ["O", 0.7311, 0.1633, 0.0499], ["La", 0.0453, 0.221, 0.7388], ["La", 0.6635, 0.0144, 0.9074], ["O", 0.8074, 0.4021, 0.0649], ["La", 0.1718, 0.5825, 0.6645], ["O", 0.5375, 0.1702, 0.245], ["O", 0.9617, 0.1045, 0.1676], ["La", 0.7149, 0.034, 0.2581], ["O", 0.5904, 0.6569, 0.7932], ["O", 0.2217, 0.571, 0.4611], ["O", 0.7131, 0.726, 0.5426], ["O", 0.739, 0.501, 0.6533], ["Sn", 0.8105, 0.7844, 0.0445], ["La", 0.7893, 0.6984, 0.7333], ["O", 0.8812, 0.5355, 0.3954], ["O", 0.6035, 0.4228, 0.2412], ["O", 0.9397, 0.8543, 0.6404], ["O", 0.6647, 0.6585, 0.0703], ["O", 0.4161, 0.2023, 0.4695], ["La", 0.6153, 0.2775, 0.4279], ["O", 0.194, 0.064, 0.0505], ["La", 0.9735, 0.4784, 0.9369], ["La", 0.1811, 0.275, 0.1421], ["O", 0.9992, 0.2379, 0.9758], ["O", 0.5435, 0.9286, 0.3116], ["O", 0.1866, 0.1988, 0.3438], ["O", 0.5056, 0.1628, 0.8578], ["O", 0.448, 0.6626, 0.2791], ["O", 0.3116, 0.8852, 0.2413], ["La", 0.3014, 0.7511, 0.4101], ["La", 0.4079, 0.8088, 0.775], ["O", 0.1681, 0.6738, 0.2246], ["O", 0.463, 0.9675, 0.0007], ["La", 0.4922, 0.8207, 0.1417], ["La", 0.0902, 0.5149, 0.3113], ["La", 0.5852, 0.8724, 0.5042], ["La", 0.5371, 0.5571, 0.6054], ["O", 0.7861, 0.2287, 0.2896], ["La", 0.2479, 0.6161, 0.036], ["O", 0.4685, 0.4478, 0.4374], ["O", 0.7859, 0.1364, 0.7765], ["O", 0.4439, 0.7331, 0.575], ["La", 0.3936, 0.3499, 0.8166], ["O", 0.9421, 0.3919, 0.7473], ["O", 0.8955, 0.6631, 0.9454], ["Sn", 0.4431, 0.4966, 0.264], ["O", 0.1862, 0.8009, 0.0005], ["O", 0.3503, 0.9613, 0.512], ["O", 0.2043, 0.7801, 0.6951], ["O", 0.4383, 0.4949, 0.0738], ["O", 0.7828, 0.8513, 0.8737], ["La", 0.0497, 0.8036, 0.8563], ["O", 0.5883, 0.4249, 0.8984], ["La", 0.5668, 0.2858, 0.082], ["O", 0.5343, 0.3223, 0.6578], ["O", 0.1221, 0.6023, 0.8652], ["Sn", 0.0193, 0.0624, 0.9995], ["O", 0.1044, 0.8447, 0.4186], ["O", 0.127, 0.456, 0.0683], ["Sn", 0.8708, 0.253, 0.1255], ["O", 0.9935, 0.3417, 0.2308]]}, "run_times": ["r²SCAN and HSE06 on the channel's crystal in our DFT code (4 atoms): 11 s on 16 vCPUs (Intel Xeon).", "melt, quench and vibrations of the glass with PET-MAD, 6 runs (91 atoms): 1,310 to 1,636 s each on 4 vCPUs (AMD EPYC).", "r²SCAN relaxation of the glass in our DFT code, 6 runs (91 atoms): 396 to 929 s each on 16 vCPUs (Intel Xeon).", "levels of the glass in our DFT code, once with HSE06 and twice with dielectric-dependent PBE0, 6 runs (91 atoms): 290 to 1,377 s each on 16 vCPUs (Intel Xeon).", "melt and quench of the insulator on the channel with PET-MAD, 10 runs (281 atoms): 1,137 to 1,614 s each on 16 vCPUs (AMD EPYC).", "r²SCAN relaxation of the stack in our DFT code, 10 runs (371 atoms): 678 to 2,433 s each on 16 vCPUs (AMD EPYC, Intel Xeon)."]}